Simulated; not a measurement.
{"material": "amorphous Sb₅₇S₄₃", "family": "infrared chalcogenide glasses", "design": {"base": "Sb", "second": "S", "second_percent": 43, "third": null, "third_percent": 0, "fourth": null, "fourth_percent": 0}, "nominal_atomic_percent": {"S": 43.0, "Sb": 57.0}, "method": "A learned potential (a NEP) cooled 6 melts of about 100 atoms (starting temperature 1200 K) at 0.7 K/ps, under 0.3 GPa, and another, PET-MAD, annealed them. r²SCAN+rVV10 then relaxed each glass's atoms and volume at 0 K. The melts were cooled under a load, which was chosen to bring six trial glasses near their measured densities. So fast a quench leaves more disorder than a real glass has, and the composition may really crystallise or unmix. The cells were relaxed in r²SCAN+rVV10 at one k-point, without spin, first by VASP and then more tightly by our DFT code, which moved a cell's atoms by up to 0.09 Å. The density, the neighbours, the spectrum and HSE06's levels are our DFT code's, of the cells as it left them. The moduli, the formation energy and any dielectric constant are VASP's, of the cells as VASP had left them. A cell counts as relaxed if no force is over 0.15 eV/Å. A learned potential proposes how the ions follow a strain or a field, and directions in which it slides are pinned. That can leave one cell's modulus a fifth too high. The moduli are Voigt's averages, an upper bound. Neighbours are counted within 0.4 Å of the sum of their covalent radii but not across four-membered rings, and their means are over the atoms. The mean bond length averages each kind of bond's median. The formation energy is from the elements' crystals and molecules, whose runs had their own cutoff and k-meshes, with no correction. The electrons' responses are plain r²SCAN's. The spectrum is our DFT code's, of independent electrons on a 2×2×2 mesh, with the empty bands raised by HSE06's shift. Tauc's line is fitted where α is 100,000 to 400,000 per cm. The index is at 1550 nm, from that spectrum alone. The index leaves out the defects' absorption, below the Tauc gap or under 0.25 eV in r²SCAN. From that cut up to the foot of the range of Tauc's fit, or to 0.2 eV above the cut if that is higher, ε₂ is capped by a curve of Tauc's form, (1 − cut/E)², which is scaled to meet the spectrum there, so that ε₂ falls to zero with no step. That shape is a choice. The index's standard error holds the cut and the cap still. A nearly gapless cell's index can be a fifth from the others'. In plain r²SCAN the mean gap of the cells is 0.66 eV at Γ, but 0.47 eV on the spectrum's mesh, so a gap at Γ can overstate a cell's band gap.", "check_against_measurements": {"summary": "Against measurements on chalcogenide films and glasses, this method's mean error, and its root-mean-square error in a change, were: density 3% low and 4% (32 cases, and 1 with no value); Young's modulus 14% low and 20% (32 cases); index 7% high and 11% (18 cases); dielectric constant κ 4% high and 24% (8 cases, and 2 with no value); Tauc gap 22% low and 29% (27 cases). Over amorphous materials of all sorts, they were 1% high and 2% for 50 bond lengths, and 1% high and 13% for 53 coordination numbers. Between like materials the Tauc gap did no better than predicting no change. There were too few cases to judge dielectric constant κ. No formation energy or thermal conductivity was compared. The check didn't have the cap on the spectrum, or our DFT code's relaxation, spectra and levels, so the errors with those are untested.", "properties": {"density": {"bar": "met", "least_change_taken_as_resolved": "10%"}, "Young's modulus": {"bar": "missed, with an error in a change of 20%, against a bar of 13% and 44% for predicting no change", "least_change_taken_as_resolved": "22%"}, "refractive index": {"bar": "missed, with an error in a change of 11%, against a bar of 3.5% and 22% for predicting no change", "least_change_taken_as_resolved": "13%"}, "mean bond length": {"bar": "missed, with an error in a change of 2.7% among films, against a bar of 2% and 22% for predicting no change", "least_change_taken_as_resolved": "4%"}, "mean coordination number": {"bar": "missed, with an error in a change of 13% (15% among films), against a bar of 10% and 69% for predicting no change", "least_change_taken_as_resolved": "17%"}}, "failed": {"Tauc gap, between like materials": "an error in a change of 29%, against a bar of 9% and 24% for predicting no change"}}, "density_g_per_cm3": {"mean": 4.769, "standard_error": 0.011, "cells": 6}, "youngs_modulus_gpa": null, "refractive_index": {"mean": 3.713, "standard_error": 0.039, "cells": 6}, "static_dielectric_constant": {"mean": 26.424, "standard_error": 2.082, "cells": 2}, "tauc_gap_ev": {"mean": 0.858, "standard_error": 0.054, "cells": 6}, "mean_coordination": {"mean": 2.643, "standard_error": 0.017, "cells": 6}, "mean_bond_length_angstrom": {"mean": 2.635, "standard_error": 0.003, "cells": 6}, "formation_energy_ev_per_atom": {"mean": -0.093, "standard_error": 0.003, "cells": 6}, "reuss_lower_bound_on_youngs_modulus_gpa": null, "neighbours": {"S": {"Sb": {"number": 2.039, "median_distance_angstrom": 2.498}}, "Sb": {"S": {"number": 1.538, "median_distance_angstrom": 2.498}, "Sb": {"number": 1.561, "median_distance_angstrom": 2.905}}}, "spectrum": {"note": "Near and below the gap it includes the defect states that so fast a quench leaves. There one cell's transition can dominate, and so coarse a mesh can exaggerate it. Points that those lowest transitions dominate are left out.", "photon_energy_ev": [0.9, 1.4, 1.9, 2.4, 2.9, 3.4, 3.9], "epsilon_2": [1.734, 4.722, 8.68, 11.271, 13.308, 13.991, 13.52]}, "each_cells_hse06_gap_between_levels_at_gamma_ev": [0.395, 0.908, 0.985, 0.764, 1.162, 1.051], "hse06_shift_of_the_spectrum_ev": 0.291, "each_cells_refractive_index": [3.85, 3.728, 3.63, 3.791, 3.659, 3.613], "notes_on_the_results": {"why_null": "Values of youngs_modulus_gpa and reuss_lower_bound_on_youngs_modulus_gpa that aren't known to be sound are left out.", "remarks": ["Cell 1 gave no response to a field. As VASP had left it, its gap in r²SCAN is under 0.25 eV, which is too narrow for a finite field.", "Cell 3 gave no response to a field. The electrons didn't reach self-consistency.", "HSE06's highest filled and lowest empty levels at Γ may be a defect's.", "HSE06's shift is how much further apart it puts the six levels on each side of the gap, on average, than r²SCAN does.", "Tauc's line is fitted to the cells' mean r²SCAN spectrum of independent electrons, raised by HSE06's shift, where α is 100,000 to 400,000 cm⁻¹.", "The cells that have a spectrum have a mean density of 4.769 g/cm³.", "The index depends on the place and the shape of its cut. With a linear ramp from 0.2 eV below the cut to 0.2 eV above it, in place of the cap, it would be 3.806."]}, "run_times": ["melt and quench on a learned NEP in LAMMPS, and an anneal on PET-MAD-S 1.6, 6 runs (98 to 102 atoms): 1,175 to 1,272 s each on 4 vCPUs (AMD EPYC).", "r²SCAN+rVV10 relaxation in our DFT code, 6 runs (98 to 102 atoms): 46 to 95 s each on 8 vCPUs (AMD EPYC).", "r²SCAN optical spectrum and HSE06 levels in our DFT code, 6 runs (98 to 102 atoms): 80 to 160 s each on 16 vCPUs (AMD EPYC)."]}